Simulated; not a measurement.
{"formula": "RbPbPmCl6", "space_group": "P-31c", "property": "band gap", "method": {"name": "HSE06, without phonons or spin–orbit coupling", "program": "our DFT code", "known_error": "In our tests on ten halides of Tl or Pb, HSE06 without spin–orbit coupling missed the measured gap by 0.3 eV on average, either way."}, "notes": ["Spin–orbit coupling, which is left out, may narrow this gap.", "In our tests on 186 insulators with lead, it took 0.3 eV off the gap in the median, and up to 1.4.", "HSE06's band edges were sought on its k-mesh, at points where the ground state's bands lie at or near their edges, and where its own levels pointed to a narrower gap. So a place that symmetry doesn't fix is usually taken from those bands, and is only rough.", "Real 4f levels can lie within the gap, and absorb light below it.", "The gap with spin–orbit coupling isn't calculated, since our PAW files with 4f electrons in the core are only scalar-relativistic.", "Coordinates of k are in the reciprocal axes of the conventional cell.", "The remaining notes are on the crystal's structure and ground state.", "Pm is calculated as trivalent, with its 4f electrons held in the core, so their moment and levels are left out. Its PAW file is pslibrary's, regenerated with an added f projector that was set by agreement with VASP."], "structure": {"cell": {"a": 7.394, "c": 13.097}, "sites": [["Rb", "2b", 0, 0, 0], ["Pb", "2c", "1/3", "2/3", 0.25], ["Pm", "2d", "2/3", "1/3", 0.25], ["Cl", "12i", 0.0165, 0.3801, 0.6315]], "relaxed_in": "r²SCAN+rVV10", "starting_structure": "a calculated one from the Alexandria database"}, "values": {"band_gap_eV": 5.66, "gap_type": "indirect", "valence_top_at": "near k = (0.28, 0.22, 0)", "conduction_bottom_at": "Γ", "least_direct_gap_eV": 5.7, "least_direct_gap_at": "near k = (0.29, 0.26, 0.32)", "band_gap_with_spin_orbit_eV": null}, "ground_state": {"method": "r²SCAN+rVV10", "program": "our DFT code", "energy_above_hull_meV_per_atom": 75, "band_gap_eV": 5.03, "magnetic_order_without_4f_moments": "none"}, "run_times": {"this_property": ["Our DFT code, HSE06 single point with band energies (18 atoms, 12 k-points, bands at 5 k-points): 4.3 min on 16 vCPUs (Intel Xeon)."]}}